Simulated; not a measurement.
{"material": "β-Al₁.₂₅Ga₀.₇₅O₃/β-Al₁.₅In₀.₂₅Ga₀.₂₅O₃ on β-Al₁.₅Ga₀.₅O₃(−201)", "family": "junctions of β-Ga₂O₃'s alloys", "design": {"substrate": "beta-Al1.5Ga0.5O3", "face": "-201", "first": "beta-Al1.25Ga0.75O3", "second": "beta-Al1.5In0.25Ga0.25O3"}, "junction": "β-Al₁.₂₅Ga₀.₇₅O₃/β-Al₁.₅In₀.₂₅Ga₀.₂₅O₃ on β-Al₁.₅Ga₀.₅O₃(−201)", "structure": "β-gallia", "substrate": "β-Al₁.₅Ga₀.₅O₃", "face": "(−201)", "method": {"program": "dft", "version": "0.2.0 for most permittivities and relaxations of superlattices", "settings": "PAW at 520 eV. Each layer is relaxed in r²SCAN as a strained bulk crystal. Its band edges are those of a dielectric-dependent hybrid, which is PBE0 with its share of exact exchange set once to the inverse of the layer's electronic permittivity in r²SCAN. r²SCAN adds the shifts from a finer k-mesh and from spin–orbit coupling. The potentials at the atoms of an r²SCAN superlattice line up the two layers, whose middles are held while the interfaces relax, and the barriers are the mean of its two interfaces'."}, "check_against_measurements": {"summary": "The barrier for electrons was compared with 10 measured junctions of β-(Al,Ga)₂O₃ on β-Ga₂O₃ (Bhuiyan et al., 2020, 2021 and 2023; Wakabayashi et al., 2018), each a valence offset from photoemission plus measured gaps, with up to 52% Al, which was rounded to eighths. Its mean error was 0.07 eV in a value and 0.12 eV in a change between two junctions, but nine of the ten come from one laboratory and are uncertain by 0.15 to 0.2 eV, and four are on (100), which isn't offered here since its calculated value depends by up to 0.2 eV on where the alloy's cell is cut. The barrier for holes, on which the type of alignment rests, failed its check, and the face's effect, alloys with In or more Al, other substrates and the gaps are unchecked.", "properties": {"barrier for electrons": {"bar": "met", "least_change_taken_as_resolved": "0.2 eV"}}, "failed": {"barrier for holes": "an error in a change of 0.133 eV, against a bar of 0.06 and 0.125 for predicting no change"}}, "warnings": "An alloy is one small ordered cell, the interfaces are undoped, and the atoms don't vibrate. Whether a layer could be grown, or would relax its strain, separate or take another structure, is untested.", "definitions": "The barrier for electrons is the second layer's conduction edge less the first's, and that for holes is the first's valence edge less the second's. Of the four methods, the last is the result, and the only one that the check against measurements speaks of. The substrate only sets the lattice in the plane. Strain is positive under tension, against a lattice that in an alloy is interpolated linearly between calculated ones.", "barriers_from_the_first_layer_into_the_second_eV": {"r²SCAN": {"electrons": -0.077, "holes": -0.234}, "HSE06": {"electrons": -0.118, "holes": -0.241}, "dielectric-dependent hybrid": {"electrons": -0.117, "holes": -0.221}, "that hybrid with spin–orbit coupling": {"electrons": -0.116, "holes": -0.221}}, "calculated_alignment": "straddling (type I)", "layers": [{"material": "β-Al₁.₂₅Ga₀.₇₅O₃", "is_an_ordered_model_of_an_alloy": true, "strains_along_the_cell_vectors_in_the_plane_percent": [-0.47, -0.54], "principal_strains_in_the_plane_percent": [-0.54, -0.47], "strain_along_the_growth_percent": 0.26, "mean_bonds_A": {"Al–O": 1.925, "Al–O in tetrahedra": 1.78, "Ga–O in tetrahedra": 1.834}, "electronic_permittivity_r2scan": 3.24, "share_of_exact_exchange": 0.308, "orbitals_of_the_edges_r2scan": {"valence": {"O 2p": 0.981, "Al 3p": 0.006, "Ga 4p": 0.005}, "conduction": {"O 2s": 0.307, "O 2p": 0.067, "Al 3s": 0.229, "Al 3p": 0.005, "Ga 4s": 0.38, "Ga 4p": 0.011}}, "gap_eV": {"r²SCAN": 4.244, "HSE06": 5.386, "dielectric-dependent hybrid": 6.748, "that hybrid with spin–orbit coupling": 6.748}, "structure_before_relaxing_A": {"symbols": ["O", "O", "O", "O", "O", "O", "O", "O", "O", "O", "O", "O", "Al", "Al", "Al", "Al", "Al", "Ga", "Ga", "Ga"], "cell": [[14.325153, 0.0, 0.0], [0.0, 2.942, 0.0], [3.367112, 0.0, 4.608296]], "positions": [[3.208915, 0.0, 1.0], [10.371492, 1.471, 1.0], [12.702268, 0.0, 1.013825], [5.539691, 1.471, 1.013825], [7.997561, 0.0, 1.221198], [15.160137, 1.471, 1.221198], [9.694705, 0.0, 3.387098], [2.532128, 1.471, 3.387098], [4.989998, 0.0, 3.594471], [12.152574, 1.471, 3.594471], [14.483351, 0.0, 3.608296], [7.320774, 1.471, 3.608296], [4.890755, 0.0, 0.02765], [12.053331, 1.471, 0.02765], [12.801511, 0.0, 4.580646], [5.638934, 1.471, 4.580646], [14.332228, 0.0, 1.774194], [7.169651, 1.471, 1.774194], [3.360038, 0.0, 2.834102], [10.522614, 1.471, 2.834102]]}, "structure_after_relaxing_A": {"symbols": ["O", "O", "O", "O", "O", "O", "O", "O", "O", "O", "O", "O", "Al", "Al", "Al", "Al", "Al", "Ga", "Ga", "Ga"], "cell": [[14.325153, 0.0, 0.0], [0.0, 2.942, 0.0], [3.358216, 0.0, 4.606095]], "positions": [[3.195044, -0.0, 0.979898], [10.401203, 1.471, 0.957703], [12.74047, 0.0, 0.97922], [5.499153, 1.471, 0.994354], [8.053322, 0.0, 1.173987], [15.138039, 1.471, 1.226969], [9.635228, -0.0, 3.423344], [2.48122, 1.471, 3.410347], [4.996894, 0.0, 3.653038], [12.176179, 1.471, 3.611484], [14.473855, -0.0, 3.581251], [7.293486, 1.471, 3.64102], [4.861218, -0.0, 0.007221], [12.06283, 1.471, 0.008291], [12.827163, 0.0, 4.574403], [5.616019, 1.471, 4.631603], [14.320493, -0.0, 1.777996], [7.150585, 1.471, 1.779674], [3.376933, 0.0, 2.829598], [10.534363, 1.471, 2.819545]]}}, {"material": "β-Al₁.₅In₀.₂₅Ga₀.₂₅O₃", "is_an_ordered_model_of_an_alloy": true, "strains_along_the_cell_vectors_in_the_plane_percent": [-1.76, -1.57], "principal_strains_in_the_plane_percent": [-1.76, -1.57], "strain_along_the_growth_percent": 1.38, "mean_bonds_A": {"In–O": 2.116, "Al–O": 1.932, "Al–O in tetrahedra": 1.772, "Ga–O in tetrahedra": 1.816}, "electronic_permittivity_r2scan": 3.2, "share_of_exact_exchange": 0.312, "orbitals_of_the_edges_r2scan": {"valence": {"O 2p": 0.978, "Al 3p": 0.012}, "conduction": {"O 2s": 0.275, "O 2p": 0.127, "In 5s": 0.221, "In 5p": 0.007, "Al 3s": 0.188, "Al 3p": 0.021, "Ga 4s": 0.153, "Ga 4p": 0.008}}, "gap_eV": {"r²SCAN": 3.934, "HSE06": 5.027, "dielectric-dependent hybrid": 6.41, "that hybrid with spin–orbit coupling": 6.411}, "structure_before_relaxing_A": {"symbols": ["O", "O", "O", "O", "O", "O", "O", "O", "O", "O", "O", "O", "In", "Al", "Al", "Al", "Al", "Ga", "Al", "Al"], "cell": [[14.325153, 0.0, 0.0], [0.0, 2.942, 0.0], [3.412067, 0.0, 4.661628]], "positions": [[3.21867, 0.0, 1.011573], [10.381247, 1.471, 1.011573], [12.712158, 0.0, 1.025558], [5.549581, 1.471, 1.025558], [8.009474, 0.0, 1.235331], [15.17205, 1.471, 1.235331], [9.727746, 0.0, 3.426296], [2.56517, 1.471, 3.426296], [5.025063, 0.0, 3.636069], [12.187639, 1.471, 3.636069], [14.51855, 0.0, 3.650054], [7.355974, 1.471, 3.650054], [4.891025, 0.0, 0.02797], [12.053601, 1.471, 0.02797], [12.846196, 0.0, 4.633658], [5.683619, 1.471, 4.633658], [14.349535, 0.0, 1.794727], [7.186959, 1.471, 1.794727], [3.387685, 0.0, 2.866901], [10.550262, 1.471, 2.866901]]}, "structure_after_relaxing_A": {"symbols": ["O", "O", "O", "O", "O", "O", "O", "O", "O", "O", "O", "O", "In", "Al", "Al", "Al", "Al", "Ga", "Al", "Al"], "cell": [[14.325153, 0.0, 0.0], [0.0, 2.942, 0.0], [3.357402, 0.0, 4.678656]], "positions": [[3.023853, -0.0, 1.105648], [10.438927, 1.471, 0.951302], [12.700548, -0.0, 0.987847], [5.5635, 1.471, 1.273495], [8.122055, 0.0, 1.16747], [15.038643, 1.471, 1.295375], [9.903489, 0.0, 3.278154], [2.495499, 1.471, 3.442829], [4.809213, -0.0, 3.786189], [12.219195, 1.471, 3.635483], [14.493565, 0.0, 3.630513], [7.14259, 1.471, 3.645956], [4.929298, 0.0, -0.007446], [12.076439, 1.471, -0.038529], [12.87749, 0.0, 4.621354], [5.462797, 1.471, 4.740333], [14.260001, -0.0, 1.830876], [7.270839, 1.471, 1.814574], [3.289049, -0.0, 2.892416], [10.708564, 1.471, 2.732721]]}}], "superlattice": {"thicknesses_A": {"β-Al₁.₂₅Ga₀.₇₅O₃": 13.8, "β-Al₁.₅In₀.₂₅Ga₀.₂₅O₃": 14.0}, "atoms_held": [1, 4, 7, 10, 13, 16, 19, 22, 25, 28, 31, 34, 37, 40, 43, 46, 49, 52, 55, 58, 61, 64, 67, 70, 73, 76, 79, 82, 85, 88, 91, 94, 97, 100, 103, 106, 109, 112, 115, 118], "structure_before_relaxing_A": {"symbols": ["O", "O", "O", "O", "O", "O", "O", "O", "O", "O", "O", "O", "O", "O", "O", "O", "O", "O", "O", "O", "O", "O", "O", "O", "O", "O", "O", "O", "O", "O", "O", "O", "O", "O", "O", "O", "Al", "Al", "Al", "Al", "Al", "Al", "Al", "Al", "Al", "Al", "Al", "Al", "Al", "Al", "Al", "Ga", "Ga", "Ga", "Ga", "Ga", "Ga", "Ga", "Ga", "Ga", "O", "O", "O", "O", "O", "O", "O", "O", "O", "O", "O", "O", "O", "O", "O", "O", "O", "O", "O", "O", "O", "O", "O", "O", "O", "O", "O", "O", "O", "O", "O", "O", "O", "O", "O", "O", "In", "In", "In", "Al", "Al", "Al", "Al", "Al", "Al", "Al", "Al", "Al", "Al", "Al", "Al", "Ga", "Ga", "Ga", "Al", "Al", "Al", "Al", "Al", "Al"], "cell": [[14.325153, 0.0, 0.0], [0.0, 2.942, 0.0], [5.821701, 0.0, 27.854253]], "positions": [[3.195044, 0.0, 0.979898], [6.55326, 0.0, 5.585993], [9.911476, 0.0, 10.192088], [10.401203, 1.471, 0.957703], [13.759419, 1.471, 5.563798], [2.792482, 1.471, 10.169893], [12.74047, 0.0, 0.97922], [1.773533, 0.0, 5.585315], [5.131749, 0.0, 10.19141], [5.499153, 1.471, 0.994354], [8.857369, 1.471, 5.600449], [12.215585, 1.471, 10.206544], [8.053322, 0.0, 1.173987], [11.411538, 0.0, 5.780082], [14.769754, 0.0, 10.386177], [0.812886, 1.471, 1.226969], [4.171102, 1.471, 5.833064], [7.529318, 1.471, 10.439159], [9.635228, 0.0, 3.423344], [12.993444, 0.0, 8.029439], [16.35166, 0.0, 12.635534], [2.48122, 1.471, 3.410347], [5.839436, 1.471, 8.016442], [9.197652, 1.471, 12.622537], [4.996894, 0.0, 3.653038], [8.35511, 0.0, 8.259133], [11.713326, 0.0, 12.865228], [12.176179, 1.471, 3.611484], [15.534395, 1.471, 8.217579], [4.567458, 1.471, 12.823674], [14.473855, 0.0, 3.581251], [3.506918, 0.0, 8.187346], [6.865134, 0.0, 12.793441], [7.293486, 1.471, 3.64102], [10.651702, 1.471, 8.247115], [14.009918, 1.471, 12.85321], [4.861218, 0.0, 0.007221], [8.219434, 0.0, 4.613316], [11.57765, 0.0, 9.219411], [12.06283, 1.471, 0.008291], [1.095893, 1.471, 4.614386], [4.454109, 1.471, 9.220481], [12.827163, 0.0, 4.574403], [16.185379, 0.0, 9.180498], [5.218442, 0.0, 13.786593], [5.616019, 1.471, 4.631603], [8.974235, 1.471, 9.237698], [12.332451, 1.471, 13.843793], [14.320493, 0.0, 1.777996], [3.353556, 0.0, 6.384091], [6.711772, 0.0, 10.990186], [7.150585, 1.471, 1.779674], [10.508801, 1.471, 6.385769], [13.867017, 1.471, 10.991864], [3.376933, 0.0, 2.829598], [6.735149, 0.0, 7.435693], [10.093365, 0.0, 12.041788], [10.534363, 1.471, 2.819545], [13.892579, 1.471, 7.42564], [2.925642, 1.471, 12.031735], [13.098501, 0.0, 14.923933], [16.455903, 0.0, 19.602589], [5.488152, 0.0, 24.281245], [6.188422, 1.471, 14.769587], [9.545824, 1.471, 19.448243], [12.903226, 1.471, 24.126899], [8.450043, 0.0, 14.806132], [11.807445, 0.0, 19.484788], [15.164847, 0.0, 24.163444], [15.638148, 1.471, 15.09178], [4.670397, 1.471, 19.770436], [8.027799, 1.471, 24.449092], [3.87155, 0.0, 14.985755], [7.228952, 0.0, 19.664411], [10.586354, 0.0, 24.343067], [10.788138, 1.471, 15.11366], [14.14554, 1.471, 19.792316], [17.502942, 1.471, 24.470972], [5.652984, 0.0, 17.096439], [9.010386, 0.0, 21.775095], [12.367788, 0.0, 26.453751], [12.570147, 1.471, 17.261114], [15.927549, 1.471, 21.93977], [19.284951, 1.471, 26.618426], [14.883861, 0.0, 17.604474], [18.241263, 0.0, 22.28313], [7.273512, 0.0, 26.961786], [7.96869, 1.471, 17.453768], [11.326092, 1.471, 22.132424], [14.683494, 1.471, 26.81108], [10.24306, 0.0, 17.448798], [13.600462, 0.0, 22.127454], [16.957864, 0.0, 26.80611], [17.217238, 1.471, 17.464241], [6.249487, 1.471, 22.142897], [9.606889, 1.471, 26.821553], [15.003946, 0.0, 13.810839], [4.036195, 0.0, 18.489495], [7.393597, 0.0, 23.168151], [7.825934, 1.471, 13.779756], [11.183336, 1.471, 18.458412], [14.540738, 1.471, 23.137068], [8.626985, 0.0, 18.439639], [11.984387, 0.0, 23.118295], [15.341789, 0.0, 27.796951], [15.537445, 1.471, 18.558618], [18.894847, 1.471, 23.237274], [2.105395, 1.471, 0.061677], [10.009496, 0.0, 15.649161], [13.366898, 0.0, 20.327817], [16.7243, 0.0, 25.006473], [17.345487, 1.471, 15.632859], [6.377736, 1.471, 20.311515], [9.735138, 1.471, 24.990171], [13.363697, 0.0, 16.710701], [16.721099, 0.0, 21.389357], [5.753348, 0.0, 26.068013], [6.458059, 1.471, 16.551006], [9.815461, 1.471, 21.229662], [13.172863, 1.471, 25.908318]]}, "structure_after_relaxing_A": {"symbols": ["O", "O", "O", "O", "O", "O", "O", "O", "O", "O", "O", "O", "O", "O", "O", "O", "O", "O", "O", "O", "O", "O", "O", "O", "O", "O", "O", "O", "O", "O", "O", "O", "O", "O", "O", "O", "Al", "Al", "Al", "Al", "Al", "Al", "Al", "Al", "Al", "Al", "Al", "Al", "Al", "Al", "Al", "Ga", "Ga", "Ga", "Ga", "Ga", "Ga", "Ga", "Ga", "Ga", "O", "O", "O", "O", "O", "O", "O", "O", "O", "O", "O", "O", "O", "O", "O", "O", "O", "O", "O", "O", "O", "O", "O", "O", "O", "O", "O", "O", "O", "O", "O", "O", "O", "O", "O", "O", "In", "In", "In", "Al", "Al", "Al", "Al", "Al", "Al", "Al", "Al", "Al", "Al", "Al", "Al", "Ga", "Ga", "Ga", "Al", "Al", "Al", "Al", "Al", "Al"], "cell": [[14.325153, 0.0, 0.0], [0.0, 2.942, 0.0], [5.821701, 0.0, 27.854253]], "positions": [[3.198881, 0.0, 0.932883], [6.55326, 0.0, 5.585993], [9.901856, -0.0, 10.19032], [10.383832, 1.471, 0.922028], [13.759419, 1.471, 5.563798], [2.804542, 1.471, 10.123022], [12.735709, 0.0, 0.945613], [1.773533, 0.0, 5.585315], [5.111875, -0.0, 10.211494], [5.538214, 1.471, 0.941516], [8.857369, 1.471, 5.600449], [12.18744, 1.471, 10.191925], [8.059171, 0.0, 1.163519], [11.411538, 0.0, 5.780082], [14.777481, -0.0, 10.404235], [0.811955, 1.471, 1.237627], [4.171102, 1.471, 5.833064], [7.516152, 1.471, 10.434406], [9.633424, 0.0, 3.41478], [12.993444, 0.0, 8.029439], [16.579301, 0.0, 12.53425], [2.485736, 1.471, 3.406295], [5.839436, 1.471, 8.016442], [9.185369, 1.471, 12.616768], [4.984633, 0.0, 3.636375], [8.35511, 0.0, 8.259133], [11.623362, -0.0, 12.958633], [12.163451, 1.471, 3.602033], [15.534395, 1.471, 8.217579], [4.697353, 1.471, 12.845188], [14.466673, -0.0, 3.578175], [3.506918, 0.0, 8.187346], [6.915924, 0.0, 12.803049], [7.289329, 1.471, 3.636751], [10.651702, 1.471, 8.247115], [13.818164, 1.471, 12.794569], [4.894615, 0.0, -0.0335], [8.219434, 0.0, 4.613316], [11.56123, 0.0, 9.201818], [12.059388, 1.471, -0.034969], [1.095893, 1.471, 4.614386], [4.449263, 1.471, 9.188528], [12.821479, 0.0, 4.559464], [16.185379, 0.0, 9.180498], [5.308111, 0.0, 13.826071], [5.605641, 1.471, 4.612971], [8.974235, 1.471, 9.237698], [12.217193, 1.471, 13.939491], [14.312741, 0.0, 1.764093], [3.353556, 0.0, 6.384091], [6.709078, -0.0, 11.002077], [7.166646, 1.471, 1.771877], [10.508801, 1.471, 6.385769], [13.836045, 1.471, 10.945561], [3.362458, 0.0, 2.786908], [6.735149, 0.0, 7.435693], [10.075297, -0.0, 12.040058], [10.525431, 1.471, 2.784288], [13.892579, 1.471, 7.42564], [3.132557, 1.471, 11.940548], [13.097057, -0.0, 14.967334], [16.455903, 0.0, 19.602589], [5.498879, 0.0, 24.279815], [6.214645, 1.471, 14.815225], [9.545824, 1.471, 19.448243], [12.888638, 1.471, 24.177489], [8.462014, -0.0, 14.836846], [11.807445, 0.0, 19.484788], [15.184332, 0.0, 24.144826], [15.613565, 1.471, 15.113173], [4.670397, 1.471, 19.770436], [8.061946, 1.471, 24.46429], [3.881238, -0.0, 15.017677], [7.228952, 0.0, 19.664411], [10.577646, 0.0, 24.318567], [10.791534, 1.471, 15.117399], [14.14554, 1.471, 19.792316], [17.516362, 1.471, 24.478395], [5.666618, -0.0, 17.122365], [9.010386, 0.0, 21.775095], [12.156733, -0.0, 26.556229], [12.573388, 1.471, 17.272648], [15.927549, 1.471, 21.93977], [19.295501, 1.471, 26.618585], [14.89501, -0.0, 17.619316], [18.241263, 0.0, 22.28313], [7.34115, 0.0, 26.893433], [7.987825, 1.471, 17.464908], [11.326092, 1.471, 22.132424], [14.562817, 1.471, 26.809303], [10.25244, -0.0, 17.456347], [13.600462, 0.0, 22.127454], [16.907743, -0.0, 26.802103], [17.217323, 1.471, 17.468723], [6.249487, 1.471, 22.142897], [9.789475, 1.471, 26.867974], [14.962666, -0.0, 13.82995], [4.036195, 0.0, 18.489495], [7.408137, -0.0, 23.185242], [7.835238, 1.471, 13.825432], [11.183336, 1.471, 18.458412], [14.544795, 1.471, 23.165179], [8.634318, -0.0, 18.456986], [11.984387, 0.0, 23.118295], [15.259369, -0.0, 27.774675], [15.547506, 1.471, 18.57551], [18.894847, 1.471, 23.237274], [2.209736, 1.471, -0.031148], [10.018582, -0.0, 15.668594], [13.366898, 0.0, 20.327817], [16.726824, 0.0, 24.999199], [17.325982, 1.471, 15.636381], [6.377736, 1.471, 20.311515], [9.773488, 1.471, 25.02412], [13.376427, -0.0, 16.748526], [16.721099, 0.0, 21.389357], [5.767182, 0.0, 26.064507], [6.469694, 1.471, 16.593831], [9.815461, 1.471, 21.229662], [12.993932, 1.471, 25.99633]]}}, "run_times": ["r²SCAN relaxation of a strained layer in the DFT code, 2 runs (20 atoms): 22 to 32 s each on 16 vCPUs (AMD EPYC).", "r²SCAN bands and permittivity of a strained layer in the DFT code, 2 runs (20 atoms): 34 to 36 s each on 16 vCPUs (AMD EPYC).", "r²SCAN, HSE06, dielectric-dependent hybrid and spin–orbit levels of a strained layer in the DFT code, 2 runs (20 atoms): 31 to 103 s each on 16 vCPUs (AMD EPYC).", "r²SCAN relaxation of the superlattice (120 atoms): 139 s on 16 vCPUs (Intel Xeon)."]}